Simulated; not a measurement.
{"formula": "MoCrSi4", "space_group": "C2/m", "property": "relaxed structure and formation energy", "method": {"name": "r²SCAN", "program": "dft", "known_error": "On alloys and other crystals with few anions or none in our tests, it missed measured formation enthalpies by 0.05 eV per atom and volumes by 1.5% on average. Its competing phases and elements may have used any of our builds. Put on one zero, their energies agreed within 0.13 meV per atom in nine of ten, but about one magnetic run in fifty ended in another state."}, "notes": ["A learned potential took the relaxation's first steps, and DFT finished it. No distortion of lower symmetry was looked for, except any that an order of spins or orbitals brings, so the crystal may be unstable against one.", "The hull is built from a list of measured and predicted phases of these elements, in the same method. Most of those were relaxed by a learned potential and then loosely by DFT, which in a few left the potential's cell as it was.", "In our tests the cohesive energies of 22 transition metals missed by 0.4 eV per atom on average, and a compound carries its elements' errors in proportion.", "The states at the Fermi level are averaged over about 0.1 eV.", "A label such as Si1 counts that element's sites, in the structure's order.", "The formation energy is relative to bcc Mo, antiferromagnetic bcc Cr and diamond Si.", "r²SCAN puts the magnetic metals Cr, Fe and Co too low in energy beside many of their compounds, so one that has been made can seem unstable, most of all where that element is among its competing phases. In our tests, the formation energies of CoSb, Co₂P, Zr₂Co, HfCo₂, FeGe, FeSi and Cr₃Si lay about 0.1 to 0.2 eV per atom above measured ones, but those of Pt's alloys with Cr or Fe (CrPt₃, FePt, FePt₃ and Fe₃Pt) lay about as far below."], "structure": {"cell": {"a": 8.271, "b": 3.139, "c": 6.253, "beta": 112.13}, "sites": [["Mo", "2a", 0, 0, 0], ["Cr", "2c", 0, 0, 0.5], ["Si", "4i", 0.3363, 0, 0.6601], ["Si", "4i", 0.3371, 0, 0.1776]], "relaxed_in": "r²SCAN", "before_relaxation": {"source": "a calculated one from the Alexandria database", "space_group": "C2/m", "cell": {"a": 8.333, "b": 3.159, "c": 6.299, "beta": 112.15}, "sites": [["Mo", "2a", 0, 0, 0], ["Cr", "2c", 0, 0, 0.5], ["Si", "4i", 0.3356, 0, 0.6603], ["Si", "4i", 0.3368, 0, 0.1768]]}}, "values": {"formation_energy_eV_per_atom": -0.345, "energy_above_hull_meV_per_atom": 24, "cohesive_energy_eV_per_atom": 4.98, "band_gap_eV": 0.0, "states_at_fermi_level_per_eV_per_atom": 0.07, "unenhanced_sommerfeld_coefficient_mJ_per_K2_per_mol_of_atoms": 0.16, "density_g_per_cm3": 5.75, "volume_Å3_per_atom": 12.53, "magnetic_order": "none", "dimensions_of_bonding": 3, "is_polar": false, "nearest_neighbours_Å": {"Si–Si": 2.5, "Cr–Si": 2.51, "Mo–Si": 2.58}, "neighbours": {"Mo": "10 Si at 2.58 Å, 2 Cr at 3.13 Å and 2 Mo at 3.14 Å", "Cr": "10 Si (8 at 2.51 and 2 at 2.58 Å), 2 Mo at 3.13 Å and 2 Cr at 3.14 Å", "Si1": "5 Si (1 at 2.50, 2 at 2.52 and 2 at 2.58 Å), 3 Cr (2 at 2.51 and 1 at 2.58 Å) and 2 Mo at 2.58 Å", "Si2": "5 Si (1 at 2.50, 2 at 2.58 and 2 at 2.66 Å), 2 Cr at 2.51 Å and 3 Mo at 2.58 Å"}, "lowest_mixture_of_other_formulas": [{"formula": "CrSi2", "space_group": "I4/mmm", "share_of_atoms": 0.5, "formation_energy_eV_per_atom": -0.267, "structure_is_from": "the Materials Project"}, {"formula": "MoSi2", "space_group": "I4/mmm", "share_of_atoms": 0.5, "formation_energy_eV_per_atom": -0.471, "structure_is_from": "the Materials Project"}], "energy_above_that_mixture_meV_per_atom": 24}, "notes_on_the_results": {"notes": ["The CrSi₂ in the mixture lies 21 meV per atom below a measured form, which is in space group P6_422 (COD 1532201).", "Another structure of this formula, one built by analogy with a form of WMoSi₄, in space group P4/mmm, lies 4 meV per atom below the crystal, which counts as a tie, and has nearly the same volume.", "No lower state came from starting with parallel or opposed spins.", "It has no gap, as the valence and conduction bands overlap, by at least 0.66 eV."]}, "run_times": {"relaxation_and_ground_state": ["The learned potential PET-OMat, first guess at the structure, which DFT may not use (6 atoms): 10 s on 4 vCPUs (AMD EPYC).", "r²SCAN single point, 10 runs (6 atoms): from 8 s (120 k-points, spin-polarised) to 16 s (480 k-points, spin-polarised, light settings) on 4 vCPUs (AMD EPYC), summing to 1.9 min.", "r²SCAN single point, 9 runs (spin-polarised, light settings): from 7 s (12 atoms, 256 k-points) to 19 s (24 atoms, 144 k-points) on 16 vCPUs (AMD EPYC), summing to 1.7 min.", "r²SCAN relaxation (6 atoms, 480 k-points, 6 steps): 8 s on 16 vCPUs (AMD EPYC).", "r²SCAN single point with band energies, 2 runs (6 atoms, 675 k-points): 10 s (bands at 869 k-points) and 17 s (bands at 2,943 k-points) on 16 vCPUs (AMD EPYC).", "r²SCAN single point with band energies, 2 runs (6 atoms, 675 k-points): 10 s (bands at 25 k-points) and 10 s (bands at 11 k-points) on 4 vCPUs (AMD EPYC).", "Together these used 46 vCPU-minutes."]}}